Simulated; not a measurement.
{"formula": "KNaGdNbO5", "space_group": "P4/nmm", "property": "Mössbauer parameters", "of": {"nucleus": "155Gd"}, "method": {"name": "r²SCAN", "program": "dft", "known_error": "In our tests its isomer shifts missed 17 measured ones by 0.02 mm/s on average, of a range of 0.7."}, "notes": ["The parameters are for atoms at rest. Velocities are for the γ ray of 86.5 keV. The coupling is eQVzz, for the ground level's tabulated quadrupole moment Q of +1270 mb (Stone, IAEA, INDC(NDS)-0833, 2021).", "The isomer shift is against a source in SmPd₃, from the density at the nucleus by a straight line that is fitted to the measured shifts of 17 sites. Thirteen of those sites are in closely related silicides, and none is in an oxide. In our tests on three metals, Vzz was 0.4 to 1.6 times the measured one.", "Spin–orbit coupling is left out, which can move the gradients at and beside Gd. In our tests it moved some heavy elements' by next to nothing, and Bi's in Bi₂Se₃ by over half.", "The gradients are those of the magnetic state, whose order, uneven filling of the orbitals or slight distortion can give a site a gradient or an asymmetry that the structure's symmetry forbids.", "The remaining notes are on the crystal's structure and ground state.", "In a wide-gap oxide of Ti, V, Nb, Ta, Mo or W, the gap in r²SCAN is typically 0 to 15% below the measured edge of absorption, by our tests.", "r²SCAN can choose the wrong magnetic order, or give one to a crystal that really has none."], "caution": "The crystal's structure or ground state is in some doubt; see the notes after the results.", "values": {"sites": {"Gd": {"isomer_shift_mm_per_s": 0.6, "quadrupole_coupling_mm_per_s": 1.62, "Vzz_1e21_V_per_m2": 3.68, "asymmetry": 0, "Vzz_axis": "along c"}}}, "structure": {"origin_choice": 2, "cell": {"a": 5.659, "c": 8.219}, "sites": [["K", "2a", 0.75, 0.25, 0], ["Na", "2c", 0.25, 0.25, 0.2415], ["Gd", "2b", 0.75, 0.25, 0.5], ["Nb", "2c", 0.25, 0.25, 0.74], ["O", "2c", 0.25, 0.25, 0.9643], ["O", "8j", 0.0179, 0.0179, 0.6675]], "relaxed_in": "r²SCAN", "starting_structure": "a calculated one from the Materials Project"}, "ground_state": {"method": "r²SCAN", "program": "dft", "energy_above_hull_meV_per_atom": 0, "magnetic_order": "ferromagnetic", "kind_of_order_is_decided_in_this_method": false}, "notes_on_the_results": {"notes": ["No hyperfine field is given, since in our tests at Eu and Gd its contact part was 3 to 8 times the whole measured field.", "The remaining notes are on the crystal's structure and ground state.", "The magnetic order is undecided, since the lowest states are too close to rank with confidence.", "The gap depends on the order: in r²SCAN and on the same k-points, another state, with opposed spins and no net moment, has a gap that is 0.31 eV wider."]}, "run_times": {"this_property": ["r²SCAN single point with electric field gradients (18 atoms, 150 k-points, spin-polarised): 55 s on 4 vCPUs (AMD EPYC)."]}}